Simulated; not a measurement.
{"formula": "AuIn3O6", "space_group": "P-1", "property": "spin–orbit splittings at the band edges", "method": {"name": "r²SCAN with spin–orbit coupling", "program": "dft", "known_error": "In our tests on 11 semiconductors with no atom heavier than tellurium, r²SCAN's split-off energies were typically 5% under the measured ones (in Carrier and Wei, arXiv:cond-mat/0403409), while its gaps are usually too narrow, and its spin splittings have had only one test against measurement (Sakano et al., arXiv:1205.3005)."}, "notes": ["The bands, and so the gap, were made self-consistent with spin–orbit coupling, with no atom moved.", "The crystal has an inversion, which with time reversal keeps every level twofold, so no band's spins are split.", "Coordinates of k are in the reciprocal axes of the conventional cell.", "The remaining notes are on the crystal's structure and ground state.", "The gap of an oxide of Zn, Cd, In or tetravalent Sn in r²SCAN is often half the real one."], "values": {"r²SCAN_gap_without_the_coupling_eV": 1.66, "r²SCAN_gap_with_the_coupling_eV": 1.64, "valence_top_at": "zone-boundary point k = (0.5, 0, 0)", "conduction_bottom_at": "Γ", "valence_spin_splitting_meV": 0, "valence_spin_splitting_coefficient_α_eV_Å": 0, "conduction_spin_splitting_meV": 0, "conduction_spin_splitting_coefficient_α_eV_Å": 0}, "structure": {"cell": {"a": 3.348, "b": 5.414, "c": 6.964, "alpha": 88.53, "beta": 78.33, "gamma": 89.06}, "sites": [["Au", "1a", 0, 0, 0], ["In", "1b", 0, 0, 0.5], ["In", "2i", 0.3833, 0.5277, 0.7626], ["O", "2i", 0.1162, 0.1949, 0.2223], ["O", "2i", 0.1775, 0.6717, 0.0938], ["O", "2i", 0.4715, 0.255, 0.5409]], "relaxed_in": "r²SCAN", "starting_structure": "a calculated one, made by putting other elements into a structure from the Materials Project or the Crystallography Open Database and relaxing it with the learned potential PET-OMat"}, "ground_state": {"method": "r²SCAN", "program": "dft", "energy_above_hull_meV_per_atom": 31, "magnetic_order": "none"}, "notes_on_the_results": {"notes": ["Without the coupling, neither edge is a threefold level that lies clear of the other bands, so no split-off energy is given."]}, "run_times": {"this_property": ["r²SCAN+SOC single point with band energies (10 atoms, 84 k-points, with a search for the band edges over many further k-points): 14 s on 16 vCPUs (AMD EPYC)."]}}